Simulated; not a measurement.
{"formula": "CaPd5Au2", "space_group": "I4/mmm", "property": "optical response and colour of a metal", "method": {"name": "r²SCAN", "program": "dft", "known_error": "In our tests on 21 metals, its reflectance near 633 nm missed the measured one by 4 percentage points in the median, but by 19 to 28 in copper, TiN and AuAl₂, and in an earlier test by 38 in VN."}, "notes": ["The spectrum is that of independent particles, without local fields or spin–orbit coupling. The free electrons' damping isn't calculated, but taken as 0.1 eV. The transitions between bands are smeared by 0.1 eV, and their lifetimes, which would smooth peaks and dips, are left out.", "A reflectance is a flat surface's at normal incidence, and the colour is that of its mirror reflection in daylight. They and ε are means over polarisations. The film is free-standing and has that mean ε, and the sunlight is AM1.5G. The sphere is far smaller than the wavelength, and a value for a range is a mean over photon energy.", "r²SCAN puts the filled d bands of Au too high, so any transitions from them begin too low, in a true metal by some tenths of an eV.", "The lowest plasmon is taken as the first energy at which ε₁ rises through zero with an ε₂ under 2, or under 5 if that zero is sharp."], "values": {"unscreened_plasma_energy_of_free_electrons_eV": 4.42, "polarisation_of_plasmon_and_onset": "none, as they are those of the mean ε", "lowest_plasmon_eV": null, "interband_onset_eV": null, "reflectance_percent": {"450 nm": 51, "550 nm": 52, "633 nm": 57, "650 nm": 58}, "permittivity_at_633_nm": {"ε1": -5.2, "ε2": 15}, "interband_ε2": {"0.5 eV": 93, "0.75 eV": 46, "1 eV": 31, "1.25 eV": 23, "1.5 eV": 19, "2 eV": 15, "3 eV": 9.5, "5 eV": 5.0}, "plasmonic_quality_−ε1/ε2_at_633_nm": 0.34, "colour_CIELAB": {"L*": 78, "a*": 2, "b*": 2, "C*": 3}, "sunlight_absorbed_by_an_opaque_piece_percent": 38, "daylight_through_a_10_nm_film_percent": 31, "width_of_hyperbolic_range_eV": 0.0, "absorption_of_a_small_sphere_in_water_um2_per_um3": {"400 to 700 nm": 21, "700 to 1350 nm": 5.9}, "mean_interband_ε2_from_800_to_2500_nm": 37}, "structure": {"cell": {"a": 5.784, "c": 7.867}, "sites": [["Ca", "2a", 0, 0, 0], ["Pd", "2b", 0, 0, 0.5], ["Pd", "8f", 0.25, 0.25, 0.25], ["Au", "4c", 0, 0.5, 0]], "relaxed_in": "r²SCAN", "starting_structure": "a guess, made by putting other elements into another crystal's structure, and relaxing or resizing it with learned potentials"}, "ground_state": {"method": "r²SCAN", "program": "dft", "energy_above_hull_meV_per_atom": 0, "magnetic_order": "none"}, "notes_on_the_results": {"notes": ["The free electrons' plasma energy is 4.42 eV (4.4 across c and 4.5 along c). The mean ε₁ first rises through zero at 3.73 eV, but with an ε₂ of 8.3 that is too damped to count as a plasmon. The mean ε has no plasmon up to 24 eV.", "Up to 8 eV, the mean ε₂ of the transitions between bands has a local peak of 6.5 at 5.9 eV. It is already over 1 at 0.3 eV, the lowest energy that is looked at, so no onset is given.", "The absorption of a small sphere of it in water has no strong, clear peak between 0.5 and 5 eV, but rises to 81 μm² per μm³ by 5 eV. The sphere's plasmon needs ε₁ near −3.5 and a small ε₂.", "From 7.69 eV to 8 eV, the highest that is looked at, ε₁ is negative for one polarisation and positive for another, and that is the widest of several such stretches. But to count as hyperbolic it has to be larger in size than ε₂ in both, and no such range is 0.05 eV wide. Within that stretch it comes nearest at 7.82 eV, where ε is 0.37 + 2.7i across c and −0.30 + 2.0i along c."]}, "run_times": {"this_property": ["r²SCAN single point with independent-particle optics (8 atoms, 8×8×8 k-mesh, 70 empty bands, k·p interpolation between the k-points): 25 min on 4 vCPUs (AMD EPYC)."]}}